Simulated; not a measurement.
{"formula": "Rb3BiPu2O9", "space_group": "P3m1", "property": "magnetic ground state among collinear orders", "method": {"name": "r²SCAN", "program": "dft", "known_error": "On compounds of Ce, Yb and the actinides in our tests, it told rightly whether a magnet has a net moment or is an antiferromagnet in 29 of 41, and gave moments to 30 of 43 that have no magnetic order."}, "notes": ["The moments are spins alone, and a site's is that within a sphere whose radius is about 0.4 of its atom's shortest bond.", "A label such as Pu2 counts that element's sites, in the structure's order.", "The values with spin–orbit coupling rest on a further run, with no atom moved and the spins started along c. All the others leave it out. A small change in an actinide's spin doesn't show that the coupling matters little.", "A partly filled 5f shell has several states in r²SCAN, and a calculation can end in one that is up to 0.1 eV per atom above the lowest, with another gap and another ranking of the magnetic orders. An order of the 5f electrons can distort a crystal far more here than it really does: in our tests it strained a cubic one by 3.5%.", "The moments on plutonium are the spins alone, without the orbital moment, which opposes the spin and is usually as large or larger. The real moments on plutonium, and their order, may be quite different, or they may vanish.", "The fillings of the 5f orbitals in these states weren't compared, so some of the difference between them may not be a coupling of the spins.", "r²SCAN puts the filled 5f levels of plutonium too high and the empty ones too low, so the real gap may be much wider than r²SCAN's, as it was by 1.5 to 2 eV in our tests of three dioxides.", "With spin–orbit coupling a gap in r²SCAN is usually too narrow, so it needn't be nearer the real one than the gap without."], "caution": "Some of these results are doubtful; see the notes after them.", "structure": {"cell": {"a": 6.132, "c": 7.545}, "sites": [["Rb", "1a", 0, 0, 0], ["Rb", "1b", "1/3", "2/3", 0.3291], ["Rb", "1c", "2/3", "1/3", 0.652], ["Bi", "1a", 0, 0, 0.509], ["Pu", "1b", "1/3", "2/3", 0.8277], ["Pu", "1c", "2/3", "1/3", 0.1501], ["O", "3d", 0.172, 0.828, 0.6714], ["O", "3d", 0.5056, 0.4944, 0.9954], ["O", "3d", 0.8168, 0.1832, 0.3018]], "relaxed_in": "r²SCAN", "starting_structure": "a calculated one from the Alexandria database"}, "values": {"magnetic_order": "ferrimagnetic", "kind_of_order_is_decided_in_this_method": true, "net_moment_μB_per_formula_unit": 2.0, "magnetisation_T": 0.095, "site_moments_μB": {"Pu2": -1.19, "Pu1": 2.83, "O3": 0.07, "O1": -0.05}, "with_spin_orbit": {"sizes_of_spin_moments_μB": {"Pu": {"from": 1.09, "to": 2.62}}, "net_spin_moment_μB_per_formula_unit": 1.87}, "without_it_on_the_same_k_points": {"sizes_of_spin_moments_μB": {"Pu": {"from": 1.19, "to": 2.83}}, "net_spin_moment_μB_per_formula_unit": 2.0}, "list_of_orders_from_another_structure_or_filling": [{"order": "spins opposed in 1/3 of the Pu–Pu pairs at 4.28 Å and 1/3 at 6.18 Å", "energy_meV_per_magnetic_atom": -114}, {"order": "spins opposed in 1/3 of the Pu–Pu pairs at 4.28 Å and 2/3 at 6.18 Å", "energy_meV_per_magnetic_atom": -102}, {"order": "spins opposed in none of the Pu–Pu pairs at 4.28 Å and all at 6.18 Å", "energy_meV_per_magnetic_atom": -14.4}, {"order": "spins opposed in 2/3 of the Pu–Pu pairs at 4.28 Å and 1/3 at 6.18 Å", "energy_meV_per_magnetic_atom": -0.1}, {"order": "parallel spins", "energy_meV_per_magnetic_atom": 0}, {"order": "spins opposed in all of the Pu–Pu pairs at 4.28 Å and none at 6.18 Å", "energy_meV_per_magnetic_atom": 104}]}, "ground_state": {"method": "r²SCAN", "program": "dft", "energy_above_hull_meV_per_atom": 38}, "notes_on_the_results": {"notes": ["By their coarse meshes of k-points, the list's energies can be several meV off.", "The runs in the list of orders had another structure, spin state or filling of the orbitals than the ground state, so their energies don't measure the coupling of its spins.", "The crystal's relaxation began in space group P-3m1 with 15 atoms in the primitive cell, and didn't keep that symmetry.", "Spins are opposed in all of the Pu1–Pu2 pairs at 4.30 Å and in none of the Pu1–Pu1 pairs at 6.13 Å. The pairs that O bridges at over 140° are Pu–O–Pu at 4.30 Å (180°), all opposed.", "This is the lowest state found from 15 collinear starts. The list's distances and energies, per Pu, are from rougher runs with fewer k-points, on the structure to which parallel spins first relaxed. The order that ends lowest has all at 4.28 Å and all at 6.18 Å opposed. With the two compared states relaxed and with the full k-points, this state lies 125 meV per Pu below parallel spins. The list leaves out further states, from +13.0 up. In the list, the states at −14.4, 0 and +104 are metals.", "This order ends lower than in the list, after a relaxation that shifts atoms by up to 0.13 Å.", "Parallel spins gain 95 meV per Pu on leaving the crystal's symmetry, under which the electrons share a degenerate level's orbitals equally. That comes from filling some of those orbitals rather than others, together with the distortion, and mostly from the filling if the atoms hardly move. The comparison of the orders allows for it.", "Spin–orbit coupling, which the search of orders leaves out, splits an f shell's levels by itself, so the real crystal may gain nothing by distorting."]}}